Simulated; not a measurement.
{"formula": "HgGa4As4Se", "space_group": "R3m", "property": "point defect", "of": {"defect": "F on Se's site"}, "method": {"name": "HSE06 supercell at one k-point, with the atoms held where r²SCAN+rVV10 left them after a search in PBEsol, and corrected for its size", "program": "VASP 6.6.1, with our DFT code for the band gap and the permittivities, our DFT code for the step to the valence-band top, and pydefect 0.10.1 for the correction", "known_error": "Twenty donors' levels were 0.13 eV from measured ones on average, but the eight deeper than 0.1 eV were 0.3 off and the worst 1.2. Any check of this hybrid's levels against measurement, here or in the notes, used r²SCAN's step from the supercell's highest filled level to the valence-band top. None was repeated with the hybrid's own step, which is used here. That step is calculated in our DFT code, and is taken to be the same in VASP."}, "notes": ["Charges from +1 to −1 were calculated, in a supercell of 70 atoms whose images lie 10.7 Å apart. There, at one mean-value k-point, away from Γ, VASP relaxed twelve defect structures with PBEsol, and then, with r²SCAN+rVV10, the best at each charge that the defect held. A relaxation stops, often at its first step in the second functional, once it is predicted to gain under 4 meV more in the first or 8 meV in the second, and that gain is counted. One that runs out of steps may have up to 50 meV left. The size correction (after Kumagai and Oba) uses a static permittivity of 14.7 to 15.8 by axis.", "Only the nearest neighbours are listed, so longer bonds may be left out.", "The remaining notes are on the crystal's structure and ground state.", "Without spin–orbit coupling, a narrow gap in r²SCAN+rVV10 of a compound of Sb, Te, Hg or Tl can be too wide as well as too narrow.", "With spin–orbit coupling a gap in r²SCAN+rVV10 is usually too narrow, so it needn't be nearer the real one than the gap without."], "values": {"host_band_gap_eV": 0.98, "stable_charges": [1, -1], "transition_levels": [{"charges": "+1/-1", "above_valence_band_eV": 0.77, "below_conduction_band_eV": 0.21}]}, "structure": {"cell": {"a": 4.026, "c": 50.365}, "sites": [["Hg", "3a", 0, 0, 0], ["Ga", "3a", 0, 0, 0.1949], ["Ga", "3a", 0, 0, 0.3992], ["Ga", "3a", 0, 0, 0.5925], ["Ga", "3a", 0, 0, 0.7971], ["As", "3a", 0, 0, 0.0503], ["As", "3a", 0, 0, 0.2436], ["As", "3a", 0, 0, 0.4479], ["As", "3a", 0, 0, 0.8457], ["Se", "3a", 0, 0, 0.6402]], "relaxed_in": "r²SCAN+rVV10", "starting_structure": "a calculated one, made by putting other elements into a structure from the Materials Project or the Crystallography Open Database and relaxing it with the learned potential PET-OMat"}, "ground_state": {"method": "r²SCAN+rVV10", "program": "our DFT code", "energy_above_hull_meV_per_atom": 17, "magnetic_order": "none"}, "notes_on_the_results": {"notes": ["VASP then ran HSE06 on three of the defect's structures and on the perfect cell, with the atoms held. Those are the states that were stable in r²SCAN or might become so, and the hybrid hasn't tested any other charge. The valence-band top is the perfect cell's highest level, moved by HSE06's own step from its k-point to the true top, and the gap of 1.0 eV is HSE06's by our DFT code. These values leave out spin–orbit coupling, which narrows the ground state's gap by 0.11 eV. The step from the perfect cell's highest filled level to the valence-band top is 0.23 eV, by two HSE06 runs in our DFT code on r²SCAN+rVV10's structures: the perfect supercell at its one k-point, and the crystal's own cell on a k-mesh. Having only one k-point shifts that level, usually downwards through the exact exchange, and counting the step from it cancels that error.", "As the Fermi level rises through the gap, the defect's charge goes from +1 to −1. (+1/−1) lies 0.77 eV above the valence-band top and 0.21 eV below the conduction-band bottom. It takes more than one electron at once (negative U), and there the charge 0 lies 0.21 eV higher by a hydrogen-like estimate.", "Counting from the valence-band top, the study from r²SCAN+rVV10's energies, in the same gap, has (+1/−1) at 0.57 eV.", "At a charge of +1, it has 1 Ga at 1.86 Å, where Se had 1 Ga at 2.40 Å and 3 Hg at 2.68 Å (of which 3 Hg are now 3.04 Å away), and lies 0.5 Å off the site. At a charge of −1, it has 1 Ga at 1.82 Å and 3 Hg at 2.75 Å, where Se had 1 Ga at 2.40 Å and 3 Hg at 2.68 Å, and lies 0.9 Å off the site."]}, "run_times": {"this_property": ["Our DFT code, r²SCAN single point, 2 runs (10 atoms): 11 s (49 k-points) and 15 s (196 k-points) on 4 vCPUs (AMD EPYC).", "Our DFT code, r²SCAN single point with band energies (10 atoms, 121 k-points, bands at 88 k-points): 20 s on 16 vCPUs (AMD EPYC).", "Our DFT code, r²SCAN single point with band energies (10 atoms, 121 k-points, bands at 3 k-points): 15 s on 4 vCPUs (AMD EPYC).", "Our DFT code, HSE06 single point (10 atoms, 100 k-points): 1.9 min on 16 vCPUs (AMD EPYC).", "Our DFT code, r²SCAN single point with band energies (10 atoms, 100 k-points, bands at 4 k-points): 12 s on 4 vCPUs (AMD EPYC).", "Our DFT code, r²SCAN DFPT Γ-point phonons, permittivity and Born charges with their ground state (10 atoms, 196 k-points, further k-points of its own for the field's response): 3.1 min on 16 vCPUs (AMD EPYC).", "pydefect, finite-size charge corrections, 13 runs: 2 to 3 s each on 4 vCPUs (AMD EPYC), summing to 28 s.", "Our DFT code, HSE06 single point of the perfect supercell for the step to the valence-band top (70 atoms, 1 k-point): 54 s on 16 vCPUs (Intel Xeon).", "Our DFT code, HSE06 single point with band edges for the step to the valence-band top (10 atoms, 98 k-points): 19 s on 16 vCPUs (Intel Xeon).", "Its runs, timed or not, include those on the perfect crystal, and the semilocal search for the defect's structures."]}}